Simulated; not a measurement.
{"material": "amorphous ScTaO₄ on SiGe", "family": "amorphous insulators on silicon, germanium and other cubic channels", "design": {"channel": "SiGe", "host": "Ta", "guest": "Sc", "share": 0.5, "nitrogen": 0}, "what": "one periodic stack of amorphous ScTaO₄ and SiGe(001), with two interfaces", "formula": "Sc20Ta20Ge44O96Si44", "method": "A stack is periodic, with two abrupt interfaces on SiGe(001), and has no native oxide, interlayer, hydrogen or fixed charge. The insulator has just enough extra anions to take the electrons of the faces' cut bonds. The channel is an unstrained, ordered cell of eight atoms, and not a random alloy. The insulator was melted and quenched between the faces by the learned potential PET-MAD, with every mass set to 25 u, under restraints that keep the channel whole, its back bonds free of anions, the anions apart and the film unpolarised. Then r²SCAN relaxed it for up to about eight steps at one k-point, with the channel's inner planes held, and lined up the two sides by the potentials at their atoms. The insulator's edges are medians over 6 cells of the glass alone, which PET-MAD quenched and r²SCAN relaxed. They are from PBE0 with 1/ε∞ of exact exchange, in one snapshot of PET-MAD's zero-point and 300 K vibrations. The channel's edges are HSE06's at r²SCAN's lattice, with the valence edge raised as spin–orbit coupling raises r²SCAN's. The code is our DFT code, but for the channel's lattice and spin–orbit shift and the glass's ε∞, which are VASP's.", "check_against_measurements": {"summary": "This method failed its check, against internal photoemission from one group on 12 channels and photoemission from seven groups on silicon. Between channels, a change in the insulator's conduction edge over the channel's valence edge was 0.68 eV off (root mean square), where 0.5 was allowed and predicting no change gives 0.70. A change of insulator was 0.69 eV off for electrons, against 0.64, and 0.87 for holes, against 0.92. Without silica, both were about twice as far off as predicting no change. Against internal photoemission, the conduction edges of insulators other than silica lay 0.5 eV too low on silicon, on average, and 0.5 eV too high on germanium. Barriers for holes were 0.7 eV too high on average, and Al₂O₃'s and HfO₂'s on silicon 0.9 to 2.3 eV too high. Nine of the alloy channels weren't compared, SiGe among them. The channel's gap, which the barrier for electrons subtracts, is unchecked, as are the density, the permittivity and the bonds.", "properties": {}}, "caveats": ["The potential feels no long-range field, and it sets where the ions near the interface end up, and so the interface's dipole. Melting eight pairs again in r²SCAN moved their mean barriers by up to 0.7 eV, and the standard errors leave that out.", "A stack has a gap if r²SCAN gives it over 0.3 eV at its one k-point. The others are averaged in, and the mean is unsound if they are the majority.", "By our own rule, a cell is partly crystallised if its cations' strongest Bragg peak is over half a perfect crystal's. Glassy ones have 0.15 to 0.4 of it, and some lie between.", "The hybrid's gaps of these glasses can miss those of real films by about 2 eV either way. Silica's is 9.9 eV against a measured 8.9 (Afanas'ev and Stesmans, 2000)."], "this_stack": {"electron_barrier_ev": 0.74, "hole_barrier_ev": 4.123, "r2scan_gap_at_one_k_point_ev": 1.03}, "mean_of_all_stacks": {"electron_barrier_ev": 1.382, "hole_barrier_ev": 3.479, "percent_with_a_gap": 90.0}, "partly_crystallised": false, "strongest_bragg_peak_of_the_cations": 0.296, "mean_atom_of_the_channel_faces": {"bonds_to_insulator_anions": 2.062, "bonds_to_insulator_cations": 0.0, "bonds_along_the_face": 0.0, "share_with_under_four_bonds": 0.0}, "largest_force_left_ev_angstrom": 0.406, "quench_ps": 14.1, "structure_from_learned_potential": {"lattice_angstrom": [[11.106, 0.0, 0.0], [0.0, 11.106, 0.0], [0.0, 0.0, 32.515]], "sites_fractional": [["Si", 0.0368, 0.0166, 0.4301], ["Ge", 0.2252, 0.2465, 0.4309], ["Si", 0.9874, 0.4805, 0.4273], ["Ge", 0.2839, 0.7807, 0.426], ["Si", 0.4921, 0.9851, 0.4283], ["Ge", 0.7661, 0.2896, 0.4186], ["Si", 0.5111, 0.5304, 0.4283], ["Ge", 0.7339, 0.7287, 0.4315], ["Si", 0.1155, 0.3733, 0.3825], ["Ge", 0.3831, 0.1328, 0.3889], ["Si", 0.132, 0.8842, 0.3843], ["Ge", 0.387, 0.6357, 0.3816], ["Si", 0.6127, 0.3933, 0.3819], ["Ge", 0.8875, 0.1228, 0.3874], ["Si", 0.6241, 0.8727, 0.3862], ["Ge", 0.8856, 0.63, 0.387], ["Si", 0.0012, 0.2466, 0.3407], ["Ge", 0.2548, 0.0093, 0.3424], ["Si", 0.0079, 0.7542, 0.3433], ["Ge", 0.2484, 0.5039, 0.3431], ["Si", 0.503, 0.2526, 0.3426], ["Ge", 0.7493, 0.0022, 0.3443], ["Si", 0.5092, 0.7554, 0.3398], ["Ge", 0.7525, 0.5094, 0.3418], ["Si", 0.1223, 0.125, 0.2989], ["Ge", 0.3778, 0.375, 0.2989], ["Si", 0.1223, 0.625, 0.2989], ["Ge", 0.3778, 0.875, 0.2989], ["Si", 0.6223, 0.125, 0.2989], ["Ge", 0.8778, 0.375, 0.2989], ["Si", 0.6223, 0.625, 0.2989], ["Ge", 0.8778, 0.875, 0.2989], ["Si", 0.0027, 0.0, 0.2562], ["Ge", 0.2472, 0.25, 0.2562], ["Si", 0.0027, 0.5, 0.2562], ["Ge", 0.2472, 0.75, 0.2562], ["Si", 0.5027, 0.0, 0.2562], ["Ge", 0.7472, 0.25, 0.2562], ["Si", 0.5027, 0.5, 0.2562], ["Ge", 0.7472, 0.75, 0.2562], ["Si", 0.1223, 0.375, 0.2135], ["Ge", 0.3778, 0.125, 0.2135], ["Si", 0.1223, 0.875, 0.2135], ["Ge", 0.3778, 0.625, 0.2135], ["Si", 0.6223, 0.375, 0.2135], ["Ge", 0.8778, 0.125, 0.2135], ["Si", 0.6223, 0.875, 0.2135], ["Ge", 0.8778, 0.625, 0.2135], ["Si", 0.0027, 0.25, 0.1708], ["Ge", 0.2472, 0.0, 0.1708], ["Si", 0.0027, 0.75, 0.1708], ["Ge", 0.2472, 0.5, 0.1708], ["Si", 0.5027, 0.25, 0.1708], ["Ge", 0.7472, 0.0, 0.1708], ["Si", 0.5027, 0.75, 0.1708], ["Ge", 0.7472, 0.5, 0.1708], ["Si", 0.1223, 0.125, 0.1281], ["Ge", 0.3778, 0.375, 0.1281], ["Si", 0.1223, 0.625, 0.1281], ["Ge", 0.3778, 0.875, 0.1281], ["Si", 0.6223, 0.125, 0.1281], ["Ge", 0.8778, 0.375, 0.1281], ["Si", 0.6223, 0.625, 0.1281], ["Ge", 0.8778, 0.875, 0.1281], ["Si", 0.0017, 0.9958, 0.0825], ["Ge", 0.2515, 0.2493, 0.087], ["Si", 0.9971, 0.505, 0.0866], ["Ge", 0.2454, 0.7514, 0.0834], ["Si", 0.5022, 0.0008, 0.0861], ["Ge", 0.7502, 0.2478, 0.0846], ["Si", 0.5017, 0.5005, 0.084], ["Ge", 0.7494, 0.7479, 0.0853], ["Si", 0.1228, 0.3777, 0.0488], ["Ge", 0.3891, 0.1338, 0.0443], ["Si", 0.1157, 0.8656, 0.0369], ["Ge", 0.3797, 0.6315, 0.0409], ["Si", 0.628, 0.375, 0.0426], ["Ge", 0.8786, 0.1237, 0.0394], ["Si", 0.6184, 0.8733, 0.0443], ["Ge", 0.8924, 0.6406, 0.0418], ["Si", 0.0278, 0.2427, 0.0053], ["Ge", 0.2352, 0.03, 0.0052], ["Si", 0.0701, 0.7382, 0.9779], ["Ge", 0.2339, 0.5089, 0.004], ["Si", 0.5364, 0.2289, 0.0], ["Ge", 0.7296, 0.0045, 0.9981], ["Si", 0.5199, 0.7399, 0.9986], ["Ge", 0.7383, 0.525, 0.0022], ["O", 0.398, 0.5751, 0.824], ["Sc", 0.2488, 0.5317, 0.4827], ["O", 0.7434, 0.2379, 0.6849], ["Sc", 0.5466, 0.8078, 0.7287], ["O", 0.4978, 0.1736, 0.7291], ["O", 0.2396, 0.4605, 0.7016], ["O", 0.093, 0.5465, 0.6269], ["Sc", 0.6081, 0.5776, 0.6622], ["Ta", 0.8106, 0.3894, 0.6659], ["Sc", 0.4452, 0.0245, 0.6839], ["O", 0.4188, 0.8432, 0.7724], ["O", 0.4957, 0.0152, 0.9047], ["O", 0.9183, 0.5047, 0.6954], ["Ta", 0.3348, 0.0832, 0.9023], ["O", 0.9406, 0.3313, 0.6372], ["Ta", 0.3954, 0.3812, 0.9173], ["Sc", 0.0001, 0.6663, 0.6659], ["Ta", 0.3627, 0.1523, 0.7645], ["O", 0.0804, 0.6238, 0.8679], ["O", 0.7968, 0.0395, 0.5127], ["O", 0.687, 0.462, 0.7124], ["Ta", 0.6659, 0.1359, 0.5058], ["O", 0.2882, 0.4447, 0.958], ["O", 0.5995, 0.682, 0.6075], ["Sc", 0.0928, 0.3912, 0.6655], ["Sc", 0.8043, 0.6016, 0.7399], ["O", 0.9097, 0.9947, 0.7326], ["O", 0.8192, 0.8171, 0.5713], ["O", 0.407, 0.2357, 0.8862], ["O", 0.9901, 0.935, 0.4664], ["Ta", 0.2256, 0.5656, 0.8415], ["O", 0.5717, 0.0515, 0.4639], ["O", 0.6415, 0.966, 0.7014], ["O", 0.1825, 0.5063, 0.5444], ["Sc", 0.6912, 0.5314, 0.9], ["O", 0.8431, 0.6321, 0.6303], ["O", 0.4779, 0.807, 0.9559], ["O", 0.0851, 0.2033, 0.5708], ["O", 0.1242, 0.141, 0.9908], ["O", 0.7111, 0.8412, 0.7641], ["O", 0.4178, 0.4866, 0.4626], ["O", 0.4641, 0.8967, 0.5794], ["Ta", 0.0794, 0.3327, 0.7751], ["Sc", 0.8356, 0.0164, 0.8733], ["O", 0.3908, 0.0609, 0.8119], ["O", 0.1757, 0.7017, 0.6906], ["Ta", 0.3203, 0.8908, 0.8149], ["Sc", 0.8012, 0.393, 0.5106], ["O", 0.0315, 0.7158, 0.5395], ["Ta", 0.5493, 0.8536, 0.9025], ["O", 0.3016, 0.0528, 0.7265], ["O", 0.8255, 0.9125, 0.6556], ["O", 0.9952, 0.3129, 0.9618], ["O", 0.3029, 0.0337, 0.9548], ["O", 0.6522, 0.6171, 0.7902], ["Sc", 0.9061, 0.153, 0.5527], ["O", 0.9329, 0.421, 0.7898], ["O", 0.1711, 0.9408, 0.7931], ["O", 0.7754, 0.1761, 0.8583], ["O", 0.5109, 0.3831, 0.7729], ["O", 0.8373, 0.0819, 0.6054], ["Ta", 0.0363, 0.2494, 0.9095], ["Ta", 0.1304, 0.6444, 0.5779], ["Sc", 0.4282, 0.7625, 0.6181], ["O", 0.3287, 0.0434, 0.6367], ["O", 0.9883, 0.9769, 0.5554], ["O", 0.865, 0.4057, 0.4439], ["O", 0.7534, 0.9265, 0.9479], ["O", 0.2739, 0.7208, 0.589], ["O", 0.2498, 0.7011, 0.4705], ["O", 0.9584, 0.1081, 0.9068], ["O", 0.7786, 0.5456, 0.5448], ["O", 0.8881, 0.6627, 0.7935], ["O", 0.0546, 0.3096, 0.7215], ["O", 0.5412, 0.1219, 0.545], ["Sc", 0.6351, 0.2955, 0.7357], ["O", 0.7877, 0.7705, 0.4794], ["O", 0.4204, 0.5956, 0.6523], ["Ta", 0.9454, 0.9286, 0.6083], ["O", 0.7681, 0.4372, 0.8499], ["O", 0.2702, 0.4491, 0.8784], ["O", 0.193, 0.1998, 0.9034], ["O", 0.2524, 0.9605, 0.8724], ["O", 0.2044, 0.2681, 0.6436], ["Sc", 0.1212, 0.8123, 0.8835], ["O", 0.7058, 0.8826, 0.8711], ["Ta", 0.7575, 0.6646, 0.5844], ["O", 0.2418, 0.745, 0.8371], ["Ta", 0.3067, 0.6055, 0.6956], ["O", 0.4359, 0.6268, 0.7364], ["O", 0.9038, 0.7423, 0.7137], ["O", 0.0335, 0.7808, 0.6186], ["Ta", 0.833, 0.2973, 0.8254], ["O", 0.0698, 0.0248, 0.6336], ["O", 0.4749, 0.2952, 0.9615], ["Sc", 0.9307, 0.5506, 0.8385], ["O", 0.8259, 0.6607, 0.874], ["O", 0.1232, 0.1261, 0.4454], ["O", 0.6277, 0.1241, 0.9837], ["O", 0.7419, 0.2515, 0.5441], ["O", 0.985, 0.3494, 0.8663], ["O", 0.6724, 0.6999, 0.7019], ["Ta", 0.4477, 0.0569, 0.5877], ["O", 0.6559, 0.7107, 0.9179], ["Sc", 0.7236, 0.0787, 0.6526], ["Ta", 0.8206, 0.7807, 0.92], ["O", 0.1115, 0.602, 0.9872], ["O", 0.7441, 0.2599, 0.7792], ["O", 0.1555, 0.4878, 0.7972], ["O", 0.6942, 0.4477, 0.6306], ["O", 0.9527, 0.3103, 0.5179], ["O", 0.5523, 0.0936, 0.634], ["O", 0.304, 0.1294, 0.5672], ["O", 0.073, 0.5109, 0.4653], ["O", 0.9974, 0.1965, 0.7997], ["O", 0.244, 0.2657, 0.7786], ["Sc", 0.1216, 0.3331, 0.5285], ["O", 0.5181, 0.4794, 0.9013], ["O", 0.4553, 0.8171, 0.8591], ["O", 0.8889, 0.9441, 0.8191], ["O", 0.443, 0.8399, 0.677], ["O", 0.1494, 0.7944, 0.9409], ["O", 0.6975, 0.2723, 0.4693], ["Ta", 0.1864, 0.1336, 0.6124], ["O", 0.928, 0.7293, 0.9607], ["O", 0.3898, 0.8932, 0.4453], ["O", 0.6177, 0.633, 0.9932], ["O", 0.9458, 0.8641, 0.8919], ["O", 0.2302, 0.3215, 0.4799], ["Sc", 0.7819, 0.7875, 0.8177], ["Ta", 0.5052, 0.5453, 0.7827], ["Sc", 0.0082, 0.0164, 0.7831], ["O", 0.7659, 0.4845, 0.9504], ["Ta", 0.8026, 0.881, 0.7145], ["Sc", 0.9157, 0.8477, 0.5122], ["O", 0.6247, 0.6106, 0.4447]]}, "structure_after_r2scan": {"lattice_angstrom": [[11.106, 0.0, 0.0], [0.0, 11.106, 0.0], [0.0, 0.0, 32.515]], "sites_fractional": [["Si", 0.032, 0.0133, 0.4295], ["Ge", 0.2218, 0.239, 0.4298], ["Si", 0.9858, 0.4733, 0.4289], ["Ge", 0.2779, 0.7776, 0.4241], ["Si", 0.4844, 0.9794, 0.4279], ["Ge", 0.762, 0.2865, 0.4175], ["Si", 0.5108, 0.5284, 0.4272], ["Ge", 0.7313, 0.7252, 0.4309], ["Si", 0.1142, 0.3699, 0.3832], ["Ge", 0.3813, 0.1313, 0.3891], ["Si", 0.1288, 0.8829, 0.3837], ["Ge", 0.3847, 0.6348, 0.3813], ["Si", 0.6117, 0.3902, 0.3815], ["Ge", 0.883, 0.1214, 0.3882], ["Si", 0.6216, 0.8699, 0.3869], ["Ge", 0.8875, 0.6292, 0.3888], ["Si", 0.999, 0.2451, 0.3407], ["Ge", 0.2536, 0.0076, 0.342], ["Si", 0.0058, 0.7527, 0.3429], ["Ge", 0.2468, 0.5013, 0.3429], ["Si", 0.5011, 0.2509, 0.342], ["Ge", 0.7469, 0.9995, 0.3441], ["Si", 0.5077, 0.7541, 0.3395], ["Ge", 0.7536, 0.5085, 0.3421], ["Si", 0.1223, 0.125, 0.2989], ["Ge", 0.3778, 0.375, 0.2989], ["Si", 0.1223, 0.625, 0.2989], ["Ge", 0.3778, 0.875, 0.2989], ["Si", 0.6223, 0.125, 0.2989], ["Ge", 0.8778, 0.375, 0.2989], ["Si", 0.6223, 0.625, 0.2989], ["Ge", 0.8778, 0.875, 0.2989], ["Si", 0.0027, 0.0, 0.2562], ["Ge", 0.2472, 0.25, 0.2562], ["Si", 0.0027, 0.5, 0.2562], ["Ge", 0.2472, 0.75, 0.2562], ["Si", 0.5027, 0.0, 0.2562], ["Ge", 0.7472, 0.25, 0.2562], ["Si", 0.5027, 0.5, 0.2562], ["Ge", 0.7472, 0.75, 0.2562], ["Si", 0.1223, 0.375, 0.2135], ["Ge", 0.3778, 0.125, 0.2135], ["Si", 0.1223, 0.875, 0.2135], ["Ge", 0.3778, 0.625, 0.2135], ["Si", 0.6223, 0.375, 0.2135], ["Ge", 0.8778, 0.125, 0.2135], ["Si", 0.6223, 0.875, 0.2135], ["Ge", 0.8778, 0.625, 0.2135], ["Si", 0.0027, 0.25, 0.1708], ["Ge", 0.2472, 0.0, 0.1708], ["Si", 0.0027, 0.75, 0.1708], ["Ge", 0.2472, 0.5, 0.1708], ["Si", 0.5027, 0.25, 0.1708], ["Ge", 0.7472, 0.0, 0.1708], ["Si", 0.5027, 0.75, 0.1708], ["Ge", 0.7472, 0.5, 0.1708], ["Si", 0.1223, 0.125, 0.1281], ["Ge", 0.3778, 0.375, 0.1281], ["Si", 0.1223, 0.625, 0.1281], ["Ge", 0.3778, 0.875, 0.1281], ["Si", 0.6223, 0.125, 0.1281], ["Ge", 0.8778, 0.375, 0.1281], ["Si", 0.6223, 0.625, 0.1281], ["Ge", 0.8778, 0.875, 0.1281], ["Si", 0.002, 0.9941, 0.0825], ["Ge", 0.2499, 0.2505, 0.0869], ["Si", 0.9977, 0.5035, 0.0861], ["Ge", 0.2471, 0.75, 0.084], ["Si", 0.5019, 0.0004, 0.0868], ["Ge", 0.7455, 0.2495, 0.0834], ["Si", 0.5031, 0.4989, 0.0834], ["Ge", 0.7512, 0.7446, 0.086], ["Si", 0.1213, 0.3748, 0.0463], ["Ge", 0.3869, 0.1316, 0.045], ["Si", 0.1195, 0.8624, 0.037], ["Ge", 0.3827, 0.6321, 0.0407], ["Si", 0.6232, 0.3745, 0.0381], ["Ge", 0.8781, 0.1231, 0.0399], ["Si", 0.6192, 0.8705, 0.0461], ["Ge", 0.9, 0.6459, 0.0416], ["Si", 0.0268, 0.2344, 0.0036], ["Ge", 0.2377, 0.025, 0.0059], ["Si", 0.0836, 0.7365, 0.9784], ["Ge", 0.2412, 0.5057, 0.0044], ["Si", 0.5266, 0.2192, 0.998], ["Ge", 0.7296, 0.001, 0.0012], ["Si", 0.527, 0.7398, 0.999], ["Ge", 0.746, 0.5278, 0.0035], ["O", 0.3821, 0.5544, 0.8009], ["Sc", 0.2526, 0.5263, 0.482], ["O", 0.7406, 0.2337, 0.6797], ["Sc", 0.5542, 0.8059, 0.7259], ["O", 0.501, 0.1435, 0.7223], ["O", 0.2557, 0.4527, 0.702], ["O", 0.1314, 0.5551, 0.6346], ["Sc", 0.5831, 0.5671, 0.6656], ["Ta", 0.8125, 0.3843, 0.6621], ["Sc", 0.4133, 0.0212, 0.6831], ["O", 0.4329, 0.8442, 0.7714], ["O", 0.5217, 0.0258, 0.9104], ["O", 0.8474, 0.4754, 0.7073], ["Ta", 0.3659, 0.0963, 0.9082], ["O", 0.9552, 0.3474, 0.6372], ["Ta", 0.3951, 0.3742, 0.9148], ["Sc", 0.0187, 0.6803, 0.6657], ["Ta", 0.3691, 0.1702, 0.7642], ["O", 0.0953, 0.6404, 0.8631], ["O", 0.785, 0.0378, 0.5116], ["O", 0.5894, 0.4365, 0.7114], ["Ta", 0.6544, 0.1345, 0.5048], ["O", 0.3135, 0.4478, 0.9597], ["O", 0.6107, 0.6819, 0.6122], ["Sc", 0.1192, 0.3829, 0.6635], ["Sc", 0.7917, 0.6079, 0.7472], ["O", 0.9348, 0.9824, 0.7346], ["O", 0.8292, 0.7925, 0.5755], ["O", 0.4185, 0.2381, 0.8776], ["O", 0.9867, 0.9289, 0.4658], ["Ta", 0.2408, 0.5749, 0.8366], ["O", 0.5603, 0.0452, 0.4651], ["O", 0.6658, 0.9522, 0.7043], ["O", 0.1828, 0.502, 0.5453], ["Sc", 0.6997, 0.5302, 0.9016], ["O", 0.8812, 0.603, 0.6306], ["O", 0.4922, 0.8098, 0.9555], ["O", 0.0773, 0.207, 0.5666], ["O", 0.123, 0.1317, 0.9905], ["O", 0.7341, 0.8101, 0.7653], ["O", 0.4202, 0.4862, 0.4631], ["O", 0.4742, 0.893, 0.5739], ["Ta", 0.0762, 0.3381, 0.7755], ["Sc", 0.8717, 0.022, 0.8724], ["O", 0.4105, 0.0654, 0.8054], ["O", 0.1774, 0.7111, 0.6968], ["Ta", 0.3491, 0.8978, 0.8172], ["Sc", 0.791, 0.3874, 0.5088], ["O", 0.0429, 0.7117, 0.5393], ["Ta", 0.5739, 0.8632, 0.9052], ["O", 0.2876, 0.0765, 0.726], ["O", 0.8414, 0.9017, 0.6575], ["O", 0.9889, 0.295, 0.9586], ["O", 0.3051, 0.0255, 0.9557], ["O", 0.638, 0.5581, 0.7834], ["Sc", 0.8959, 0.1473, 0.5496], ["O", 0.9254, 0.4189, 0.7905], ["O", 0.19, 0.9356, 0.7997], ["O", 0.798, 0.1772, 0.861], ["O", 0.4695, 0.3273, 0.7693], ["O", 0.8284, 0.0669, 0.6042], ["Ta", 0.064, 0.2567, 0.9079], ["Ta", 0.1423, 0.6442, 0.5778], ["Sc", 0.4412, 0.7625, 0.6143], ["O", 0.3182, 0.0308, 0.6319], ["O", 0.9797, 0.9711, 0.5526], ["O", 0.8578, 0.4032, 0.4432], ["O", 0.7554, 0.919, 0.9508], ["O", 0.2844, 0.7239, 0.5832], ["O", 0.2371, 0.6908, 0.4671], ["O", 0.0202, 0.105, 0.8939], ["O", 0.7791, 0.5343, 0.5472], ["O", 0.8923, 0.6546, 0.7966], ["O", 0.0581, 0.33, 0.7205], ["O", 0.5353, 0.1317, 0.5467], ["Sc", 0.6247, 0.2671, 0.7308], ["O", 0.7883, 0.7609, 0.4795], ["O", 0.4062, 0.5959, 0.643], ["Ta", 0.941, 0.9205, 0.6055], ["O", 0.7817, 0.4334, 0.8536], ["O", 0.293, 0.4712, 0.876], ["O", 0.2287, 0.2418, 0.9147], ["O", 0.29, 0.9811, 0.8735], ["O", 0.2147, 0.2581, 0.6378], ["Sc", 0.1428, 0.8176, 0.8837], ["O", 0.7335, 0.8906, 0.8731], ["Ta", 0.7674, 0.6389, 0.591], ["O", 0.28, 0.7468, 0.8414], ["Ta", 0.2998, 0.6039, 0.6885], ["O", 0.4383, 0.623, 0.7242], ["O", 0.9093, 0.7259, 0.7134], ["O", 0.0472, 0.7808, 0.6172], ["Ta", 0.8285, 0.2967, 0.8229], ["O", 0.0655, 0.0224, 0.6287], ["O", 0.453, 0.2458, 0.955], ["Sc", 0.948, 0.5425, 0.8413], ["O", 0.8432, 0.6613, 0.8752], ["O", 0.1199, 0.1207, 0.4462], ["O", 0.6291, 0.1202, 0.9858], ["O", 0.7368, 0.2489, 0.544], ["O", 0.0148, 0.3604, 0.8656], ["O", 0.667, 0.6817, 0.7026], ["Ta", 0.4446, 0.0484, 0.586], ["O", 0.6677, 0.7123, 0.9156], ["Sc", 0.7172, 0.0611, 0.6527], ["Ta", 0.8351, 0.7816, 0.9205], ["O", 0.1231, 0.5976, 0.9837], ["O", 0.7197, 0.2662, 0.7818], ["O", 0.1424, 0.4904, 0.7983], ["O", 0.6948, 0.4636, 0.6304], ["O", 0.9391, 0.2966, 0.5134], ["O", 0.5455, 0.0751, 0.6347], ["O", 0.2972, 0.1089, 0.5619], ["O", 0.0654, 0.488, 0.4706], ["O", 0.9848, 0.1992, 0.7971], ["O", 0.2255, 0.2512, 0.7835], ["Sc", 0.1062, 0.3404, 0.5209], ["O", 0.5324, 0.4608, 0.9069], ["O", 0.4857, 0.8388, 0.8587], ["O", 0.9167, 0.9467, 0.8181], ["O", 0.4497, 0.8406, 0.6742], ["O", 0.1627, 0.7927, 0.9405], ["O", 0.6882, 0.2685, 0.4683], ["Ta", 0.1795, 0.1283, 0.6049], ["O", 0.9423, 0.7309, 0.9603], ["O", 0.382, 0.8883, 0.4455], ["O", 0.6253, 0.6353, 0.9921], ["O", 0.9631, 0.8641, 0.8926], ["O", 0.2327, 0.3156, 0.4789], ["Sc", 0.8148, 0.7947, 0.822], ["Ta", 0.4981, 0.4987, 0.7634], ["Sc", 0.0377, 0.0222, 0.7832], ["O", 0.7808, 0.4939, 0.951], ["Ta", 0.8227, 0.874, 0.7168], ["Sc", 0.9188, 0.8336, 0.5105], ["O", 0.6252, 0.6058, 0.4446]]}, "definitions": "The barrier for holes is the channel's valence edge less the insulator's, and that for electrons is the insulator's conduction edge less the channel's. By our own rule, the glass's valence edge passes over one filled level for every 20 anions, which in oxides usually puts it 0.2 to 0.7 eV under the highest, and with nitrogen can put it further. Its conduction edge passes over up to as many empty levels that are spread over fewer than ten atoms.", "run_times": ["r²SCAN and HSE06 on the channel's crystal in our DFT code (8 atoms): 40 s on 16 vCPUs (AMD EPYC).", "melt, quench and vibrations of the glass with PET-MAD, 6 runs (102 atoms): 1,487 to 1,581 s each on 4 vCPUs (AMD EPYC).", "r²SCAN relaxation of the glass in our DFT code, 6 runs (102 atoms): 207 to 460 s each on 16 vCPUs (AMD EPYC).", "levels of the glass in our DFT code, once with HSE06 and twice with dielectric-dependent PBE0, 6 runs (102 atoms): 228 to 411 s each on 16 vCPUs (AMD EPYC).", "melt and quench of the insulator on the channel with PET-MAD, 10 runs (224 atoms): 568 to 1,535 s each on 16 vCPUs (AMD EPYC, Intel Xeon).", "r²SCAN relaxation of the stack in our DFT code, 10 runs (224 atoms): 166 to 635 s each on 16 vCPUs (AMD EPYC, Intel Xeon)."]}